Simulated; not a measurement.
{"formula": "Ag4Al3", "space_group": "P-1", "property": "orbital make-up of the electronic states", "method": {"name": "r²SCAN, with Löwdin's projections of the states", "program": "our DFT code", "known_error": "In our tests on 61 crystals, our DFT code and VASP agreed within 0.05 eV on a centre and 1 point on a share nine times in ten, but another choice of orbitals often changes a share by 10 to 60% of itself, and typically moves a centre by 0.1 eV, or by 0.3 for an early metal's d and 0.7 for a metal's p."}, "notes": ["Our DFT code projects the states on free atoms' orbitals, made orthogonal by Löwdin's method, and our own script averages over energy, so counts and shares are approximate.", "A shell's centre is the mean energy of the middle 80% of its filled states, over all its element's atoms, and its marks are the means around their 10% and 90% points. Its count includes its share of the bonds, so a formally empty shell has one too.", "Energies are from the Fermi level, and states are counted down to −12 eV, or −17 for Al 3p. A shell may have gaps between its marks, so its centre is a mean and needn't be a level. Weight in a distant band can pull a mark far out, and the centre too.", "Densities of states are of both spins, and are converged to about 5%, except beside narrow peaks and in dips. Those at the Fermi level are averaged over about 0.1 eV, so beside a steep edge they take in its tail.", "The rest of the states lies in shells that aren't named, such as most elements' outer s, or in no orbital, as between the atoms. Most metals' empty p shells aren't projected on, so their neighbours' counts and shares take in part of that weight."], "structure": {"cell": {"a": 4.836, "b": 4.976, "c": 5.028, "alpha": 102.09, "beta": 99.15, "gamma": 98.98}, "sites": [["Ag", "2i", 0.2792, 0.5574, 0.1505], ["Ag", "2i", 0.4134, 0.8599, 0.7139], ["Al", "1a", 0, 0, 0], ["Al", "2i", 0.1491, 0.2829, 0.5763]], "relaxed_in": "r²SCAN", "starting_structure": "a calculated one from the Alexandria database"}, "values": {"filled_shells": {"Ag 4d": {"electrons_per_atom": 9.8, "centre_eV": -5.77, "lower_mark_eV": -7.0, "upper_mark_eV": -4.4}, "Al 3p": {"electrons_per_atom": 2.5, "centre_eV": -4.04, "lower_mark_eV": -7.9, "upper_mark_eV": -0.8}}, "states_at_the_fermi_level_per_eV_per_atom": 0.23, "mean_states_per_eV_per_atom_in_ranges_from_the_fermi_level": {"−1.5 to 0 eV": 0.27, "−0.3 to 0 eV": 0.24, "0 to 0.3 eV": 0.23, "0 to 1.5 eV": 0.3}, "shares_at_the_fermi_level_percent": {"Al 3p": 51, "Ag 4d": 11, "the rest": 38}, "states_at_the_fermi_level_per_eV_per_atom_of_its_element": {"Ag 4d": 0.044, "Al 3p": 0.27}}, "ground_state": {"method": "r²SCAN", "program": "our DFT code", "energy_above_hull_meV_per_atom": 29, "magnetic_order": "none"}, "notes_on_the_results": {"notes": ["Within 1.5 eV of the Fermi level the density of states, per eV and atom and averaged over about 0.1 eV, is highest (0.34) at +0.75 eV. Within 1.5 eV of the Fermi level it is lowest (0.22) at +0.05 eV.", "The remaining notes are on the crystal's structure and ground state.", "Another structure of this formula, one from Alexandria in space group Immm, lies 17 meV per atom below the crystal."]}, "run_times": {"this_property": ["Our DFT code, r²SCAN single point with density of states (7 atoms, 8×8×8 k-mesh, 14×14×14 k-mesh for the density of states): 33 s on 16 vCPUs (AMD EPYC)."]}}